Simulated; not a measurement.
{"formula": "Lu2O3", "space_group": "C2/m", "property": "lattice thermal conductivity", "of": {"temperature_K": 600}, "method": {"name": "the phonons' Boltzmann equation with three-phonon, four-phonon and isotope scattering, and wave-like tunnelling between branches, on forces from r²SCAN", "program": "The DFT code, phono3py 4.13 and FourPhonon 1.3, with our own scripts for the force constants", "known_error": "In our test of r²SCAN near 300 K on 7 crystals with such strongly damped phonons, it was typically a factor of 1.4 from the measured value, and mostly too low."}, "notes": ["The conductivity is a mean over directions, for the perfect lattice as it is at 0 K, whether or not that survives to this temperature.", "The force constants were fitted to the forces in 92 randomly displaced supercells, with Born charges found by perturbation theory with r²SCAN.", "The strongest bonds set the cubic forces' share, which says little of a loosely held atom.", "The carriers' medians are weighted by the heat that each mode carries, and that of the free path needn't be the product of the other two. These medians follow whichever modes still carry the heat, so more scattering can raise them.", "Branches are counted from the lowest at each wavevector.", "The phonons' mesh has 450 wavevectors, and a listed mode's share of the heat is that of all its equivalent wavevectors together. The modes nearest Γ also stand for the longer waves that the mesh misses, so their shares, and those of the lowest frequencies, depend on the mesh. The four-phonon rates are sampled at random, so the lifetime and share of a mode that is scattered mostly that way can be far off.", "Tunnelling between branches is in the conductivity, and is left out of the shares of the heat and of the medians.", "An element's sites are numbered in the order in which the structure lists them.", "Wavevectors q are in the reciprocal axes of the conventional cell.", "The remaining notes are on the crystal's structure and ground state.", "The gap in r²SCAN is typically 20 to 30% too narrow, by our tests."], "caution": "Some of these results are doubtful; see the notes after them.", "values": {"conductivity_W_per_m_K": 2.6, "conductivity_by_axis_W_per_m_K": {"a": 2.4, "b": 3.1, "c": 2.3}, "principal_conductivities_W_per_m_K": [2.3, 2.5, 3.1], "isotopically_pure_conductivity_W_per_m_K": 2.6, "conductivity_in_100_nm_grains_W_per_m_K": 2.2, "conductivity_by_axis_within_one_100_nm_grain_W_per_m_K": {"a": 1.9, "b": 2.6, "c": 1.9}, "frequency_below_which_heat_is_carried_in_100_nm_grains_cm-1": {"50%": 74, "90%": 237}, "percent_of_heat_by_the_lowest_three_branches_in_100_nm_grains": 49, "lattice_thermal_diffusivity_mm2_per_s": 0.86, "isochoric_heat_capacity_MJ_per_m3_K": 3.04, "heat_carriers": {"median_free_path_nm": 13, "median_speed_km_per_s": 2.7, "median_lifetime_ps": 4.7, "percent_of_heat_capacity_that_carries_half_the_heat": 0.6}, "frequency_below_which_heat_is_carried_cm-1": {"50%": 53, "90%": 185}, "percent_of_heat_by_frequency_cm-1": {"0 to 50": 45, "50 to 100": 24, "100 to 150": 15, "150 to 200": 7, "200 to 250": 1, "250 to 300": 1, "300 to 350": 1, "350 to 400": 1, "over 400": 5}, "percent_of_heat_by_branch": {"1": 13, "2": 25, "3": 21, "4": 3, "5": 2, "6": 2, "7 to 45": 33}, "modes_that_carry_the_most_heat": [{"branch": 2, "at": "q = (1/3, 0, 0)", "equivalent_wavevectors": 2, "frequency_cm-1": 26, "speed_km_per_s": 3.0, "lifetime_ps": 59, "percent_of_heat": 5.3}, {"branch": 3, "at": "q = (0, 0, 1/5)", "equivalent_wavevectors": 2, "frequency_cm-1": 46, "speed_km_per_s": 5.5, "lifetime_ps": 17, "percent_of_heat": 5.0}, {"branch": 3, "at": "q = (0, 1/15, 0)", "equivalent_wavevectors": 2, "frequency_cm-1": 35, "speed_km_per_s": 5.3, "lifetime_ps": 21, "percent_of_heat": 4.2}, {"branch": 2, "at": "q = (0, 1/15, 0)", "equivalent_wavevectors": 2, "frequency_cm-1": 21, "speed_km_per_s": 3.1, "lifetime_ps": 52, "percent_of_heat": 3.5}, {"branch": 2, "at": "q = (0, 1/15, 1/5)", "equivalent_wavevectors": 4, "frequency_cm-1": 34, "speed_km_per_s": 3.2, "lifetime_ps": 19, "percent_of_heat": 3.1}, {"branch": 3, "at": "q = (1/3, 1/15, 0)", "equivalent_wavevectors": 4, "frequency_cm-1": 56, "speed_km_per_s": 5.0, "lifetime_ps": 6.2, "percent_of_heat": 2.4}, {"branch": 3, "at": "q = (0, 1/15, 1/5)", "equivalent_wavevectors": 4, "frequency_cm-1": 51, "speed_km_per_s": 4.9, "lifetime_ps": 5.7, "percent_of_heat": 2.0}, {"branch": 2, "at": "q = (0, 0, 1/5)", "equivalent_wavevectors": 2, "frequency_cm-1": 23, "speed_km_per_s": 2.9, "lifetime_ps": 23, "percent_of_heat": 1.8}], "heat_capacity_weighted_anharmonic_linewidth_percent_of_frequency": 6.6, "cubic_forces_at_classical_thermal_displacements_percent_of_harmonic": 21, "four_phonon_percent_of_heat_carrying_phonons_scattering": 17, "tunnelling_percent_of_conductivity": 24}, "structure": {"cell": {"a": 13.755, "b": 3.387, "c": 8.413, "beta": 100.39}, "sites": [["Lu", "4i", 0.1352, 0, 0.4867], ["Lu", "4i", 0.1914, 0, 0.1374], ["Lu", "4i", 0.4678, 0, 0.1853], ["O", "2a", 0, 0, 0], ["O", "4i", 0.0305, 0, 0.657], ["O", "4i", 0.292, 0, 0.3779], ["O", "4i", 0.3257, 0, 0.0323], ["O", "4i", 0.3727, 0, 0.7194]], "relaxed_in": "r²SCAN", "starting_structure": "a calculated one from the Materials Project"}, "ground_state": {"method": "r²SCAN", "program": "dft", "energy_above_hull_meV_per_atom": 43, "magnetic_order": "none"}, "notes_on_the_results": {"notes": ["The direction of the lowest principal value lies 29° from c.", "The conductivity would be 20% higher without four-phonon scattering, and unchanged in the relaxation-time approximation.", "Our own correction for the longest sound waves, which phono3py's mesh samples poorly, gives 12% of the conductivity.", "The grains' walls are taken to scatter every phonon. The conductivity in grains includes 0.64 W/(m K) of tunnelling, which was calculated again with the walls' scattering added to the modes' widths. The values by axis within one grain include tunnelling.", "Tunnelling isn't calculated again for the mean values without four-phonon scattering and with one isotope of each element, but is held at 0.63 W/(m K).", "By the fitted force constants, the lowest optical mode at Γ is 66 cm⁻¹, moving the atoms mostly along b, with 95% of its kinetic energy on Lu (94% on Lu3); and the lowest mode of the waves that double the cell, at q = (0, 0, 1/2), is 39 cm⁻¹, moving the atoms mostly along b, with 92% of its kinetic energy on Lu (48% on Lu1 and 43% on Lu3). Under 40 cm⁻¹ the fit can be off by tens of cm⁻¹, and can hide a weak instability. A mode can be low because its atoms are heavy, so these shares needn't show which atom is held most loosely.", "At 600 K its phonons are strongly damped. Heat then also shifts their frequencies, which is left out, and can change the value by a third or more.", "A separate calculation of its harmonic spectrum, by frozen waves, found no imaginary mode at its own wavevectors.", "The remaining notes are on the crystal's structure and ground state.", "The crystal lies 43 meV per atom above another structure of this formula, a measured one (COD 1537844) in space group Ia-3."]}, "run_times": {"this_property": ["Drawing of randomly displaced supercells: 2 s on 4 vCPUs (AMD EPYC).", "r²SCAN single point, 96 runs: from 9 s (45 atoms, 2×2×2 k-mesh) to 5.8 min (75 atoms, 8 k-points) on 4 vCPUs, summing to 78 min.", "r²SCAN DFPT permittivity and Born charges with their ground state (15 atoms, 60 k-points, further k-points of its own for the field's response): 28 s on 4 vCPUs (Intel Xeon 6975P-C).", "phono3py and FourPhonon, phonon Boltzmann transport with three-phonon scattering and randomly sampled four-phonon processes, after a fit of force constants to given forces (15 atoms, 450 three-phonon q-points): 4.0 min on 16 vCPUs (AMD EPYC).", "Together these used 6.3 vCPU-hours."]}}